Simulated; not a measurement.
{"formula": "C11H12O3", "space_group": "C2", "property": "band gap", "method": {"name": "HSE06, without phonons or spin–orbit coupling, but for the values that name the coupling", "program": "dft", "known_error": ""}, "notes": ["Coordinates of k are in the reciprocal axes of the conventional cell."], "structure": {"cell": {"a": 31.974, "b": 3.731, "c": 7.378, "beta": 98.33}, "sites": [["C", "4c", 0.0378, -0.0006, 0.3429], ["C", "4c", 0.0575, 0.5, 0.8642], ["C", "4c", 0.0868, 0.2506, 0.1642], ["C", "4c", 0.0944, 0.4154, -0.0017], ["C", "4c", 0.1201, 0.1832, 0.3038], ["C", "4c", 0.1362, 0.4964, 0.9739], ["C", "4c", 0.1448, 0.6828, 0.8026], ["C", "4c", 0.1615, 0.2584, 0.2807], ["C", "4c", 0.1698, 0.4109, 0.1135], ["C", "4c", 0.1957, 0.1586, 0.4323], ["C", "4c", 0.2133, 0.4599, 0.0769], ["H", "4c", 0.0044, 0.9309, 0.3196], ["H", "4c", 0.0269, 0.4791, 0.9164], ["H", "4c", 0.0443, 0.1882, 0.4565], ["H", "4c", 0.0566, 0.7582, 0.3739], ["H", "4c", 0.1141, 0.0574, 0.4296], ["H", "4c", 0.1197, 0.8734, 0.7571], ["H", "4c", 0.1447, 0.4916, 0.6899], ["H", "4c", 0.175, 0.8222, 0.822], ["H", "4c", 0.1827, 0.0099, 0.5381], ["H", "4c", 0.2121, 0.3944, 0.4947], ["H", "4c", 0.217, 0.4892, 0.9318], ["H", "4c", 0.2199, -0.0039, 0.3818], ["O", "4c", 0.0467, 0.1589, 0.1754], ["O", "4c", 0.058, 0.5904, 0.7049], ["O", "4c", 0.2449, 0.4605, 0.1925]], "relaxed_in": "r²SCAN+rVV10", "starting_structure": "a measured one from the Crystallography Open Database"}, "values": {"band_gap_eV": 3.66, "gap_type": "indirect", "valence_top_at": "zone-boundary point k = (0, 0, 0.5)", "conduction_bottom_at": "zone-boundary point k = (0.5, 0.5, −0.5)", "least_direct_gap_eV": 3.99, "least_direct_gap_at": "zone-boundary point k = (1, 0, −0.5)", "band_gap_with_spin_orbit_eV": 3.66}, "ground_state": {"method": "r²SCAN+rVV10", "program": "dft", "energy_above_hull_meV_per_atom": 213, "band_gap_eV": 2.48, "magnetic_order": "none"}, "notes_on_the_results": {"notes": ["Spin–orbit coupling doesn't change the gap in r²SCAN on this structure, and so is taken not to change HSE06's.", "The remaining notes are on the crystal's structure and ground state.", "Its volume ends 9% smaller than in the measured structure from which it began. The calculation leaves out thermal and zero-point expansion."]}, "run_times": {"this_property": ["HSE06 single point with band energies (52 atoms, 36 k-points, bands at 4 k-points): 1.8 min on 16 vCPUs (Intel Xeon).", "r²SCAN single point, 2 runs (52 atoms): 13 s (36 k-points) and 28 s (100 k-points) on 16 vCPUs (Intel Xeon).", "r²SCAN single point with band energies, 2 runs (52 atoms, 36 k-points): 28 s (bands at 54 k-points) and 31 s (bands at 28 k-points) on 16 vCPUs (Intel Xeon).", "r²SCAN+SOC single point with band energies (52 atoms, 36 k-points, with a search for the band edges over many further k-points): 92 s on 16 vCPUs (Intel Xeon).", "Together these used 80 vCPU-minutes.", "Of these, the runs added for a study of the band edges with spin–orbit coupling (methods run: r²SCAN, r²SCAN+SOC) used 51 vCPU-minutes.", "A calculation may also rest on runs that weren't added for it."]}}